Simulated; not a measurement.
{"title": "GaCl₃(g) → GaCl₂* + Cl*, at two bonded surface atoms (bare In and bare Sb) on InSb(110)", "sort": "dissociative adsorption", "process": "epitaxy on InSb from the vapour, or its doping, pretreatment or contamination", "equation": "GaCl₃(g) → GaCl₂* + Cl*", "surface": "InSb(110): unreconstructed, and the face of cleavage rather than the usual one of growth. It is clean. The site is two bonded surface atoms (In and Sb), which are bare. In the equation, * marks a group on the surface.", "molecules": ["gallium trichloride"], "series": [{"series": "dissociative adsorption, as the crystal changes (reaction: GaCl₃(g) → GaCl₂* + Cl*; face: (110); cover of the other sites: none; site: two bonded surface atoms)", "what_changes": "the crystal", "here": "InSb, at two bonded surface atoms (bare In and bare Sb)"}, {"series": "dissociative adsorption, as the reaction changes (crystal: InSb; face: (110); cover of the other sites: none; at two bonded surface atoms (bare In and bare Sb))", "what_changes": "the reaction", "here": "GaCl₃(g) → GaCl₂* + Cl*"}], "method": {"slab": "The slab has 5 atomic layers, and was built at the bulk's r²SCAN+rVV10 lattice constants. Its lowest layer is held, as is the underside's ending of H. The top's reconstruction and cover were chosen, and weren't tested against others. For this record DFT relaxed all but the 24 held atoms of the slab's 72 (In₃₀Sb₃₀H₁₂), in a periodic cell of 13.83 by 13.04 Å at 90° (1.80 nm²) that is 27.5 Å high.", "dft": "Plane-wave PAW DFT in our DFT code, with a cutoff of 510 eV (around which the plane waves fade out), a 2×2 mesh of k-points shifted from Γ by 0.5 and 0.5 of a step, Gaussian smearing of 0.02 eV and a dipole correction. Each gas is one molecule in a box, at the same cutoff. Structures were converged on r²SCAN+rVV10's own forces, to 0.03 eV/Å unless a doubt says otherwise, by our optimiser, in which a learned potential only chooses the next point. Each energy is then a single point with a search for lower electronic states, magnetic ones included. The values in HSE06-D3(BJ), rev-vdW-DF2, RPBE and ωB97M-V are such single points on r²SCAN+rVV10's structures, and not those methods' own minima or saddles. RPBE has no dispersion term, so can put a state that dispersion binds, as it does a large adsorbed molecule, far too high.", "search": "Paths were searched with the potential PET-MAD (PET-MAD-S 1.6, learned from r²SCAN without spin), with D3(BJ) added. From 2 choices of reacting atoms it relaxed 107 poses with the bonds half made, tried to climb from 16 of them to saddles, and drove the bonds from 10 other starts, and found 14 paths, repeats included. The choices were of these sorts: GaCl₂ goes to the In atom and Cl to the Sb atom; GaCl₂ goes to the Sb atom and Cl to the In atom. 2 of the lowest paths were then tried in DFT. The record gives one that runs downhill from the gas if there is one, and otherwise the lowest, preferring those without side reactions. Each saddle has a negative curvature in DFT, and was followed down on both sides. A lower path, or another reaction altogether, may exist. Any barrier between the gas and the path's start wasn't searched for in DFT.", "zero_point_terms": "They are harmonic, from the vibrations of 10 atoms at and around the reacting bonds, with all the others held. Each is for r²SCAN+rVV10's own states, and needn't suit a method whose value is between others.", "warnings": "The optimiser's points go through the program's interface for dynamics, which can warn of a trajectory's energy whenever the search jumps to an unrelated structure. A real change of electronic state at a given structure shows against its single point, and is then listed as a doubt."}, "known_errors": ["This sort of step missed our check against measurements. Against 3 measured activation energies of hydrides' and HCl's sticking on Si(001) and Ge(001), with zero-point terms added and the lowest of our mechanisms for each, r²SCAN+rVV10 was off by 0.33 eV on average (98% of their mean size), and too low in each. On the same structures the error was 0.26 eV (77%) in HSE06-D3(BJ), 0.21 eV (62%) in rev-vdW-DF2, 0.19 eV (57%) in RPBE. An apparent activation energy of sticking is only a rough measure of the saddle's energy from the gas.", "In 94 random steps of this kind, a second search with two to four times the tries found a path more than 0.1 eV lower, or one with no barrier, in 6, where barriers averaged 1.0 eV. Six slower ones hadn't ended, and neither search can find a mechanism that wasn't among its routes.", "On our structures, mostly of non-metals, VASP's single points repeated 133 of r²SCAN+rVV10's barriers to 0.008 eV on average (1% of their mean size), and 159 reaction energies to 0.012 eV (1%). A finer k-mesh moved such values by under 0.01 eV on average (under 1%), and by 0.17 eV at most.", "Energies are electronic ones, extrapolated to no smearing, with no zero-point, thermal or entropy terms and no spin–orbit coupling. They hold for this slab and coverage, and the slab's size wasn't varied for this case."], "reacting_bonds": {"site_and_mechanism": "GaCl₂ goes to the Sb atom and Cl to the In atom", "bonds_to_form": ["Ga73–Sb4", "Cl74–In8"], "bonds_to_break": ["Ga73–Cl74"]}, "outcome": "One saddle was found on the path.", "values": [{"quantity": "barrier", "definition": "The energy of the saddle less that of the path's start.", "eV": {"r²SCAN+rVV10": 0.89, "HSE06-D3(BJ)": 0.84, "rev-vdW-DF2": 0.79, "RPBE": 0.66, "ωB97M-V": 0.81}, "agreement": "The slab's 4 methods with dispersion span 0.10 eV, or 11% of r²SCAN+rVV10's value.", "zero_point_term_to_add_eV": {"r²SCAN+rVV10": -0.01}}, {"quantity": "saddle's energy from the gas", "definition": "The energy of the saddle less that of the reactants apart. It's negative where the saddle lies below the gas's level.", "eV": {"r²SCAN+rVV10": -1.17, "HSE06-D3(BJ)": -1.42, "rev-vdW-DF2": -1.08, "RPBE": -0.34, "ωB97M-V": -1.26}, "agreement": "The slab's 4 methods with dispersion agree on the sign, and span 0.34 eV, or 29% of r²SCAN+rVV10's value. RPBE, without dispersion, has the same sign as r²SCAN+rVV10.", "zero_point_term_to_add_eV": {"r²SCAN+rVV10": 0.0}}, {"quantity": "reverse barrier", "definition": "The energy of the saddle less that of the path's end.", "eV": {"r²SCAN+rVV10": 0.44, "HSE06-D3(BJ)": 0.44, "rev-vdW-DF2": 0.42, "RPBE": 0.22, "ωB97M-V": 0.43}, "agreement": "The slab's 4 methods with dispersion span 0.02 eV, or 5% of r²SCAN+rVV10's value.", "zero_point_term_to_add_eV": {"r²SCAN+rVV10": 0.0}}, {"quantity": "adsorption energy", "definition": "The energy of the path's start less that of the reactants apart. It's negative where the gas binds, before it reacts. Only places near the reacting sites were searched.", "eV": {"r²SCAN+rVV10": -2.06, "HSE06-D3(BJ)": -2.26, "rev-vdW-DF2": -1.86, "RPBE": -1.0, "ωB97M-V": -2.06}, "agreement": "The slab's 4 methods with dispersion agree on the sign, and span 0.40 eV, or 19% of r²SCAN+rVV10's value. RPBE, without dispersion, has the same sign as r²SCAN+rVV10.", "zero_point_term_to_add_eV": {"r²SCAN+rVV10": 0.01}}, {"quantity": "reaction energy", "definition": "The energy of the path's end less that of the reactants apart. It's negative where the step releases energy. The product is the minimum in which this path ends, and may not be the lowest.", "eV": {"r²SCAN+rVV10": -1.61, "HSE06-D3(BJ)": -1.86, "rev-vdW-DF2": -1.5, "RPBE": -0.55, "ωB97M-V": -1.69}, "agreement": "The slab's 4 methods with dispersion agree on the sign, and span 0.36 eV, or 22% of r²SCAN+rVV10's value. RPBE, without dispersion, has the same sign as r²SCAN+rVV10.", "zero_point_term_to_add_eV": {"r²SCAN+rVV10": 0.0}}], "rate_constants": {"about": "log₁₀ of rates in s⁻¹ over one saddle at one site, by harmonic transition-state theory. Each takes its method's energies, and r²SCAN+rVV10's quantum vibrations of the atoms that the zero-point terms cover, with those under 50 cm⁻¹ raised to that. The spread is that of the methods with dispersion. It isn't the whole error, since tunnelling, other paths, anharmonic motion and the other atoms' entropy are left out. None is given where a barrier is too low for the theory, or from a molecule that the method binds by under 3kT. They haven't been checked against measurements, and aren't rates of growth or etching.", "tables": [{"of": "From the path's start over the saddle. The molecule can desorb instead, so this doesn't rank gases by how readily they react.", "rates": [{"celsius": 300, "log10_per_second": {"r²SCAN+rVV10": 5.0, "HSE06-D3(BJ)": 5.4, "rev-vdW-DF2": 5.9, "RPBE": 7.0, "ωB97M-V": 5.7}, "spread_in_decades": 0.9}, {"celsius": 400, "log10_per_second": {"r²SCAN+rVV10": 6.2, "HSE06-D3(BJ)": 6.5, "rev-vdW-DF2": 6.9, "RPBE": 7.9, "ωB97M-V": 6.8}, "spread_in_decades": 0.7}, {"celsius": 500, "log10_per_second": {"r²SCAN+rVV10": 7.0, "HSE06-D3(BJ)": 7.3, "rev-vdW-DF2": 7.7, "RPBE": 8.5, "ωB97M-V": 7.6}, "spread_in_decades": 0.7}]}, {"of": "Backwards from the path's end over the saddle.", "rates": [{"celsius": 300, "log10_per_second": {"r²SCAN+rVV10": 8.3, "HSE06-D3(BJ)": 8.3, "rev-vdW-DF2": 8.4, "RPBE": 10.2, "ωB97M-V": 8.4}, "spread_in_decades": 0.1}, {"celsius": 400, "log10_per_second": {"r²SCAN+rVV10": 8.9, "HSE06-D3(BJ)": 8.8, "rev-vdW-DF2": 9.0, "RPBE": 10.5, "ωB97M-V": 8.9}, "spread_in_decades": 0.2}, {"celsius": 500, "log10_per_second": {"r²SCAN+rVV10": 9.3, "HSE06-D3(BJ)": 9.3, "rev-vdW-DF2": 9.4, "RPBE": 10.7, "ωB97M-V": 9.3}, "spread_in_decades": 0.1}]}]}, "states": {"about": "All of these are r²SCAN+rVV10's, unless a key names another method. An atom's number is its place in the cell, and a bonded neighbour is any atom within about 1.3 times the sum of the covalent radii, which at a saddle can be a mere contact. Energies count from the surface before the step, with any arriving gas far away. An imaginary wavenumber is from DFT's curvature along a direction that the optimiser's model gave, so its size is a lower limit. A slab's gap and edges are those of the whole thin slab at its k-points, surface states and underside included, so they aren't the material's own. Those points omit Γ, so they can overstate even the slab's gap, and serve only to compare states. Where a molecule has no bound empty level, its LUMO is a state of its box. The dipole is the whole cell's, and is positive where its positive end is on top.", "in_order": [{"state": "the surface before the step", "is": "a minimum", "bonded_neighbours_Å": {"Sb4": "In7 2.81, In8 2.81, In16 2.84", "In8": "Sb20 2.80, Sb5 2.81, Sb4 2.81"}, "bader_charges_e": {"Sb4": -0.42, "In8": 0.47}, "gap_eV": {"r²SCAN+rVV10": 1.45, "HSE06-D3(BJ)": 1.76}, "band_edges_from_the_vacuum_eV": {"r²SCAN+rVV10": {"highest_filled": -5.04, "lowest_empty": -3.59}, "HSE06-D3(BJ)": {"highest_filled": -5.16, "lowest_empty": -3.4}}, "dipole_e_Å": 0.25}, {"state": "the arriving gas", "is": "a molecule of GaCl₃", "lengths_Å": {"Ga73–Cl74": 2.1}, "bonded_neighbours_Å": {"Ga73": "Cl74 2.10, Cl75 2.10, Cl76 2.10", "Cl74": "Ga73 2.10"}, "bader_charges_e": {"Ga73": 1.61, "Cl74": -0.54}, "homo_lumo_gap_eV": {"r²SCAN+rVV10": 5.66, "HSE06-D3(BJ)": 6.6}}, {"state": "the path's start", "is": "a minimum", "energy_eV": -2.06, "lengths_Å": {"Ga73–Sb4": 2.62, "Cl74–In8": 5.44, "Ga73–Cl74": 2.15}, "bonded_neighbours_Å": {"Sb4": "Ga73 2.62, In8 2.85, In7 2.85, In16 2.86", "In8": "Sb5 2.76, Sb20 2.78, Sb4 2.85", "Ga73": "Cl74 2.15, Cl76 2.28, Cl75 2.28, Sb4 2.62", "Cl74": "Ga73 2.15"}, "bader_charges_e": {"Sb4": -0.5, "In8": 0.51, "Ga73": 1.29, "Cl74": -0.59, "sum over the atoms from the gas": -0.58}, "gap_eV": {"r²SCAN+rVV10": 1.5, "HSE06-D3(BJ)": 1.82}, "dipole_e_Å": -0.3, "other_bonds_since_the_reactants": "In1–Cl76 and In2–Cl75 formed"}, {"state": "the saddle", "is": "a saddle", "energy_eV": -1.17, "lengths_Å": {"Ga73–Sb4": 2.55, "Cl74–In8": 2.45, "Ga73–Cl74": 3.33}, "angles_deg": {"Cl74–Ga73–Sb4": 75, "Ga73–Cl74–In8": 82}, "imaginary_wavenumber_per_cm": 61, "bonded_neighbours_Å": {"Sb4": "Ga73 2.55, In16 2.81, In7 2.84, In8 2.90", "In8": "Cl74 2.45, Sb5 2.80, Sb20 2.83, Sb4 2.90", "Ga73": "Cl76 2.13, Cl75 2.21, Sb4 2.55", "Cl74": "In8 2.45"}, "bader_charges_e": {"Sb4": -0.43, "In8": 0.77, "Ga73": 1.11, "Cl74": -0.66, "sum over the atoms from the gas": -0.74}, "gap_eV": {"r²SCAN+rVV10": 1.52, "HSE06-D3(BJ)": 1.84}, "dipole_e_Å": -0.35}, {"state": "the path's end", "is": "a minimum", "energy_eV": -1.61, "lengths_Å": {"Ga73–Sb4": 2.54, "Cl74–In8": 2.39, "Ga73–Cl74": 5.58}, "bonded_neighbours_Å": {"Sb4": "Ga73 2.54, In7 2.86, In16 2.91, In8 3.00", "In8": "Cl74 2.39, Sb5 2.79, Sb20 2.81, Sb4 3.00", "Ga73": "Cl76 2.19, Cl75 2.19, Sb4 2.54", "Cl74": "In8 2.39"}, "bader_charges_e": {"Sb4": -0.38, "In8": 0.8, "Ga73": 1.01, "Cl74": -0.65, "sum over the atoms from the gas": -0.86}, "gap_eV": {"r²SCAN+rVV10": 1.5, "HSE06-D3(BJ)": 1.82}, "dipole_e_Å": -0.05, "other_bonds_since_the_reactants": "In1–Cl76 and In2–Cl75 formed"}]}, "structures": {"about": "Positions in Å of the reacting groups and the atoms that hold them, with the vacuum along +z. The slab is periodic in its plane, so two bonded atoms may be printed a cell apart. The minima and saddles are r²SCAN+rVV10's.", "the path's start": "In1 0.09 -0.39 16.33; In2 4.52 -0.40 16.33; Sb4 2.31 4.75 16.50; Sb5 6.97 4.46 16.97; In7 -0.23 5.98 16.10; In8 4.84 5.99 16.10; In16 2.30 3.09 14.17; Sb20 4.61 8.09 14.30; Ga73 2.33 2.90 18.36; Cl74 2.36 3.69 20.36; Cl75 4.16 1.55 18.24; Cl76 0.49 1.55 18.25", "the saddle": "In1 -0.01 -0.63 16.15; In2 4.56 -0.42 16.27; Sb4 2.33 4.91 16.16; Sb5 7.01 4.44 16.96; In7 -0.26 6.06 16.07; In8 4.89 6.21 16.53; In16 2.30 2.98 14.11; Sb20 4.66 8.08 14.42; Ga73 2.67 3.61 18.32; Cl74 4.14 6.56 18.83; Cl75 4.18 2.00 18.32; Cl76 1.51 3.56 20.10", "the path's end": "In1 0.05 -0.49 16.23; In2 4.56 -0.50 16.26; Sb4 2.37 4.95 16.40; Sb5 6.97 4.46 17.00; In7 -0.28 5.97 16.07; In8 5.00 6.38 16.54; In16 2.33 3.11 14.15; Sb20 4.63 8.04 14.31; Ga73 2.25 2.78 17.72; Cl74 4.57 7.81 18.41; Cl75 4.01 1.63 18.33; Cl76 0.47 1.64 18.32"}, "run_times": ["relaxations with the learned potential PET-MAD and D3(BJ) (72 atoms): 26 s on 8 vCPUs (AMD EPYC).", "search for the step's paths with the learned potential PET-MAD and D3(BJ) (76 atoms): 1,149 s on 16 vCPUs (AMD EPYC).", "r²SCAN+rVV10 relaxation in our DFT code, with the learned potential PET-MAD choosing the steps, 3 runs (72 to 76 atoms): 83 to 97 s each on 16 vCPUs (AMD EPYC, Intel Xeon).", "r²SCAN+rVV10 single point in our DFT code, with a search for lower electronic states, 6 runs (72 to 76 atoms): 114 to 317 s each on 16 vCPUs (AMD EPYC, Intel Xeon).", "r²SCAN+rVV10 relaxation of a molecule in our DFT code, with the learned potential PET-MAD choosing the steps (4 atoms): 15 s on 8 vCPUs (AMD EPYC).", "r²SCAN+rVV10 single point of a molecule in our DFT code, with a search for lower electronic states (4 atoms): 17 s on 8 vCPUs (AMD EPYC).", "r²SCAN+rVV10 search for saddles and their ends in our DFT code, with the learned potential PET-MAD choosing the steps (76 atoms): 1,890 s on 16 vCPUs (Intel Xeon).", "rev-vdW-DF2 single point of a molecule in our DFT code, with a search for lower electronic states (4 atoms): 13 s on 8 vCPUs (AMD EPYC).", "RPBE single point of a molecule in our DFT code, with a search for lower electronic states (4 atoms): 8 s on 8 vCPUs (AMD EPYC).", "HSE06-D3(BJ) single point of a molecule in our DFT code, with a search for lower electronic states (4 atoms): 15 s on 8 vCPUs (AMD EPYC).", "ωB97M-V single point of a molecule in our DFT code, with a search for lower electronic states (4 atoms): 29 s on 8 vCPUs (AMD EPYC).", "rev-vdW-DF2 single point in our DFT code, with a search for lower electronic states (72 atoms): 177 s on 16 vCPUs (Intel Xeon).", "RPBE single point in our DFT code, with a search for lower electronic states (72 atoms): 258 s on 16 vCPUs (Intel Xeon).", "HSE06-D3(BJ) single point in our DFT code, with a search for lower electronic states (72 atoms): 28 s on one H100.", "ωB97M-V single point in our DFT code, with a search for lower electronic states (72 atoms): 90 s on one H100.", "rev-vdW-DF2 single points on 3 structures in our DFT code, with a search for lower electronic states (76 atoms): 936 s on 16 vCPUs (Intel Xeon).", "RPBE single points on 3 structures in our DFT code, with a search for lower electronic states (76 atoms): 375 s on 16 vCPUs (AMD EPYC).", "HSE06-D3(BJ) single points on 3 structures in our DFT code, with a search for lower electronic states (76 atoms): 83 s on one H100.", "ωB97M-V single points on 3 structures in our DFT code, with a search for lower electronic states (76 atoms): 306 s on one H100.", "r²SCAN+rVV10 force constants by finite differences in our DFT code, 4 runs (72 to 76 atoms): 972 to 2,191 s each on 16 vCPUs (AMD EPYC, Intel Xeon).", "r²SCAN+rVV10 force constants by finite differences in our DFT code (4 atoms): 50 s on 8 vCPUs (AMD EPYC)."]}